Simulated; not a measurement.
{"formula": "Cu2ZnGeTe4", "space_group": "I-42m", "property": "Seebeck coefficient against doping and temperature", "of": {"carriers": "electrons"}, "method": {"name": "Boltzmann equation at a constant relaxation time, on r²SCAN's bands with spin–orbit coupling and without rVV10", "program": "The DFT code and BoltzTraP2 26.3.1", "known_error": "In our tests on six undoped semimetals at 300 K, it had the wrong sign in four, and missed the measured coefficients by 9 to 177 μV/K. In later tests with the DFT code on ScAs and WSi₂, whose bands overlap by over 1 eV, it had the right signs, and missed their small coefficients by up to 7 μV/K. Our only test on a doped crystal whose bands overlap by over 0.1 eV in r²SCAN was Cu₃SbSe₄, which is really a semiconductor, and there it missed measured coefficients by up to 340 μV/K."}, "notes": ["BoltzTraP2 interpolated the bands from 389 k-points that symmetry leaves distinct, and misses further points near the edges by about 2 meV.", "Each mass is that of one parabolic band with as many electrons and the same conductivity or Seebeck coefficient. Those are of the electrons alone, and count the undoped crystal's own among them.", "The values without an axis are for grains of all orientations side by side.", "While one sign of carrier conducts, the coefficient depends on how the relaxation time changes with energy, and not on its length. The second set of values has scattering in proportion to the density of states, which in doped crystals missed measurements by more, nearly always falling short, and sometimes had the wrong sign. Among undoped semimetals it had the measured sign in CoSi, NbP, NbAs, TaAs and ScAs, but on r²SCAN's bands not in Fe₂VAl.", "Doping only moves the Fermi level in the static crystal's bands, which is crude at 10²¹ per cm³. Phonon drag and polarons are left out, and whether the crystal can be so doped or so heated isn't calculated.", "The remaining notes are on the crystal's structure and ground state.", "r²SCAN+rVV10 puts Cu's and Ag's filled d levels too high, so such a compound's gap is typically 0.6 to 1.1 eV too narrow, and can close."], "caution": "Some of these results are doubtful; see the notes after them.", "structure": {"cell": {"a": 5.994, "c": 11.917}, "sites": [["Cu", "4d", 0, 0.5, 0.25], ["Zn", "2a", 0, 0, 0], ["Ge", "2b", 0, 0, 0.5], ["Te", "8i", 0.2487, 0.2487, 0.3674]], "relaxed_in": "r²SCAN+rVV10", "starting_structure": "a calculated one from the Materials Project"}, "values": {"net_doping_per_cm3": [1e+18, 1e+19, 1e+20, 1e+21], "seebeck_coefficient_microvolt_per_K": {"300 K": [-6, -8, -28, -27], "600 K": [-8, -12, -42, -52], "900 K": [-3, -7, -39, -70]}, "seebeck_coefficient_with_scattering_by_density_of_states_microvolt_per_K": {"300 K": [-23, -25, -34, 21], "600 K": [-32, -33, -34, 32], "900 K": [-25, -26, -25, 31]}, "seebeck_coefficient_by_axis_microvolt_per_K": {"a": {"300 K": [-11, -13, -32, -30], "600 K": [-18, -22, -51, -57], "900 K": [-19, -23, -54, -77]}, "c": {"300 K": [7, 5, -18, -11], "600 K": [17, 14, -17, -25], "900 K": [36, 33, 5, -33]}}, "conductivity_over_relaxation_time_1e18_per_ohm_m_s": {"300 K": [10, 10, 12, 42], "600 K": [12, 12, 13, 42], "900 K": [15, 15, 16, 40]}, "conductivity_over_relaxation_time_by_axis_1e18_per_ohm_m_s": {"a": {"300 K": [11, 11, 13, 55], "600 K": [13, 13, 15, 53], "900 K": [16, 16, 18, 50]}, "c": {"300 K": [9.0, 9.0, 9.5, 18], "600 K": [11, 10, 11, 19], "900 K": [13, 13, 13, 19]}}, "undoped_seebeck_coefficient_microvolt_per_K": {"300 K": -5, "600 K": -8, "900 K": -3}, "undoped_seebeck_coefficient_with_scattering_by_density_of_states_microvolt_per_K": {"300 K": -23, "600 K": -32, "900 K": -25}, "undoped_seebeck_coefficient_by_axis_microvolt_per_K": {"a": {"300 K": -11, "600 K": -18, "900 K": -19}, "c": {"300 K": 7, "600 K": 17, "900 K": 36}}, "undoped_conductivity_over_relaxation_time_1e18_per_ohm_m_s": {"300 K": 10, "600 K": 12, "900 K": 15}, "undoped_conductivity_over_relaxation_time_by_axis_1e18_per_ohm_m_s": {"a": {"300 K": 11, "600 K": 13, "900 K": 16}, "c": {"300 K": 9.0, "600 K": 11, "900 K": 13}}, "undoped_carriers_of_each_sign_per_cm3": {"300 K": 6.1e+19, "600 K": 8.1e+19, "900 K": 1.2e+20}, "fermi_level_above_the_conduction_band_bottom_eV": {"300 K": [0.16, 0.16, 0.22, 0.54], "600 K": [0.16, 0.17, 0.22, 0.52], "900 K": [0.17, 0.17, 0.22, 0.5]}, "conductivity_mass_in_electron_masses": {"300 K": [0.27, 0.27, 0.3, 0.67], "600 K": [0.31, 0.31, 0.34, 0.67], "900 K": [0.37, 0.37, 0.39, 0.71]}, "seebeck_mass_in_electron_masses": {"300 K": [0.35, 0.36, 0.39, 0.9], "600 K": [0.39, 0.39, 0.42, 0.89], "900 K": [0.45, 0.46, 0.48, 0.83]}, "highest_power_factor_over_relaxation_time_1e10_W_per_m_K2_s": {"300 K": 3.1, "600 K": 12, "900 K": 19}, "doping_at_that_power_factor_per_cm3": {"300 K": 1e+21, "600 K": 1e+21, "900 K": 1e+21}, "seebeck_coefficient_at_that_power_factor_microvolt_per_K": {"300 K": -27, "600 K": -52, "900 K": -70}, "overlap_of_these_bands_eV": 0.25}, "ground_state": {"method": "r²SCAN+rVV10", "program": "dft", "energy_above_hull_meV_per_atom": 14, "magnetic_order": "none"}, "notes_on_the_results": {"notes": ["The undoped crystal's own electrons and holes change the coefficient by 10 μV/K or more up to 10²⁰ per cm³ at 300 K, up to 10²⁰ at 600 K and up to 10²⁰ at 900 K, and the second set's often at heavier doping and lower temperature too. Those values hang on the overlap, and on giving electrons and holes the same relaxation time. r²SCAN can close a real gap. HSE06 gives these bands a gap of 0.22 eV.", "The bands have an overlap of 0.25 eV, against an overlap of 0.10 eV without spin–orbit coupling. A narrow gap or an overlap can change much with the method, and these results with it.", "Within 0.3 eV of their bottom, the conduction bands have minima at the zone-boundary point k = (0.5, 0.5, 0) (2 valleys) and at Γ (one valley, 0.26 eV higher). Here k is in the reciprocal axes of the conventional cell. Valleys with a barrier of under 15 meV between them count as one.", "If the real crystal has a gap, even HSE06 may leave it too narrow or closed, since the structure was relaxed without one, which can move the bonds that set it.", "The undoped values hang on the overlap, and the coefficient above all on the assumption that electrons and holes have the same relaxation time.", "The highest power factor is sought among the dopings of 10¹⁷ to 10²¹ per cm³ that give the coefficient the carriers' own sign, and leave the Fermi level within 0.5 eV of the overlap. At 300, 600 and 900 K it is still rising at one of those limits. At 300, 600 and 900 K its coefficient is under 100 μV/K in size, so the carriers' own conduction of heat would leave a poor thermoelectric."]}, "run_times": {"this_property": ["r²SCAN single point, 2 runs (8 atoms): 7 s (75 k-points) and 25 s (432 k-points) on 4 vCPUs (AMD EPYC).", "r²SCAN single point with band energies, 2 runs (8 atoms, 200 k-points): 15 s (bands at 14 k-points) and 37 s (bands at 112 k-points) on 4 vCPUs (AMD EPYC).", "r²SCAN single point with band energies (8 atoms, 200 k-points, bands at 301 k-points): 18 s on 16 vCPUs (AMD EPYC).", "r²SCAN+SOC single point with band energies, 4 runs (8 atoms, 245 k-points): from 43 s (bands at 87 k-points) to 94 s (bands at 206 k-points) on 16 vCPUs, summing to 3.9 min.", "BoltzTraP2, band interpolation and Boltzmann transport (8 atoms, 8 bands, 389 irreducible k-points): 9 s on 4 vCPUs (AMD EPYC).", "BoltzTraP2, band interpolation and search for valleys (8 atoms, 8 bands, 389 irreducible k-points): 10 s on 4 vCPUs (AMD EPYC).", "Together these used 75 vCPU-minutes."]}}